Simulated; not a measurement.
{"formula": "SrBi2Ta2O9", "space_group": "Cmc2_1", "property": "point defect", "of": {"defect": "Sr on Bi's site"}, "method": {"name": "r²SCAN supercell at one k-point, searched from several starting structures in PBEsol, relaxed in VASP, given its energies by single points in our DFT code, corrected for its size, and set against HSE06's band edges, with VASP's changes of energy in a larger supercell of 252 atoms", "program": "VASP 6.6.1 for the supercells' structures, with our DFT code for their energies, our DFT code for the band edges and the permittivity, and pydefect 0.10.1 for the correction", "known_error": "This sort of defect wasn't checked systematically, but donors' levels deeper than 0.1 eV were 0.4 eV from measured ones on average, and anion vacancies' 0.6 eV; formation energies were 0.5 eV off for Schottky and Frenkel pairs, nearly all in halides, and a like calculation of neutral oxygen vacancies was 0.8 eV off; those tests had no larger supercell. All those tests but the oxygen vacancies' had VASP's energies for the supercells, and not our DFT code's. The cells weren't relaxed again in our DFT code, which would usually change the energies only slightly."}, "notes": ["Charges from +3 to −1 were calculated, in a supercell of 112 atoms whose images lie 11.1 Å apart. There, at one mean-value k-point, away from Γ, VASP relaxed 34 defect structures with PBEsol, and then, with r²SCAN, the best at each charge that the defect held. A relaxation stops, often at its first step in the second functional, once it is predicted to gain under 4 meV more in the first or 8 meV in the second, and that gain is counted. One that runs out of steps may have up to 50 meV left. The size correction (after Kumagai and Oba) uses a static permittivity of 66 to 86 by axis."], "caution": "Some of these results are doubtful; see the notes after them.", "values": {"host_band_gap_eV": 3.75, "stable_charges": null, "transition_levels": [{"charges": "+3/+2", "above_valence_band_eV": null, "below_conduction_band_eV": null}], "formation_energy_with_fermi_level_at_valence_band_top_eV": {"+3": -1.86, "+2": null}, "formation_energy_with_fermi_level_in_mid_gap_eV": null, "growth_for_these_energies": {"favours_the_defect": "most", "chemical_potentials_from_elements_at_0_K_eV": {"Sr": -5.54, "Bi": -1.56}, "in_equilibrium_with": ["O₂ gas at 1000 K and 1 bar", "solid Sr₂Ta₂O₇ from the Materials Project", "solid Bi₂O₃ from the Materials Project"]}, "opposite_growth": {"chemical_potentials_from_elements_at_0_K_eV": {"Sr": -5.11, "Bi": 0.0}, "in_equilibrium_with": ["elemental Bi", "solid Bi₄Ta₂O₁₁ from the Materials Project", "solid BiTaO₄ from the Materials Project"], "adds_to_formation_energy_eV": 1.14}}, "structure": {"cell": {"a": 25.136, "b": 5.553, "c": 5.558}, "sites": [["Sr", "4a", 0, 0.2479, 0], ["Bi", "8b", 0.1999, 0.2819, 0.0865], ["Ta", "8b", 0.0833, 0.2521, 0.4971], ["O", "4a", 0, 0.2068, 0.4828], ["O", "8b", 0.0675, 0.491, 0.7453], ["O", "8b", 0.0836, 0.0132, 0.2252], ["O", "8b", 0.1567, 0.317, 0.4772], ["O", "8b", 0.2502, 0.0203, 0.2954]], "relaxed_in": "r²SCAN", "starting_structure": "a measured one from the Crystallography Open Database"}, "ground_state": {"method": "r²SCAN", "program": "our DFT code", "energy_above_hull_meV_per_atom": 0, "magnetic_order": "none"}, "notes_on_the_results": {"notes": ["Aligned by the mean electrostatic potential, HSE06's valence-band top lies 0.57 eV below r²SCAN's, and its conduction-band bottom 0.24 eV above r²SCAN's, whose gap is 2.93 eV with the supercell's settings. These values leave out spin–orbit coupling, which narrows the ground state's gap by 0.02 eV. Unless it is said below, a deep level stays put while those edges move, so its depth changes by that edge's shift.", "The formation energies and levels are from single points in our DFT code with r²SCAN, at the same k-point, on the structures that VASP relaxed: the perfect cell's and the defect's at charges of +3, +2, +1, 0 and −1, and also as the trapped hole distorts it. The elements' energies are our DFT code's too, as the chemical potentials are. The structures, the spins, the orbitals that decide which states count, the changes in the larger supercell and the relaxation that follows a capture are VASP's. So are r²SCAN's own gap and band edges above.", "With r²SCAN, VASP also relaxed the states that are stable or nearly so in a larger supercell, of 252 atoms whose images lie 15.1 Å apart, and corrected them likewise. That changed their energies by 0.00 eV at +3, −0.03 eV at +1, 0.00 eV at 0, −0.01 eV at 0 with the hole trapped and −0.03 eV at −1. The results include those changes, while the structures, the relaxation that follows a capture and any other state's energy are the first cell's. Counting from the valence-band top, the first cell alone gave (+3/−1) unsettled at 1.01 eV.", "The level (+3/+2) isn't settled: at a charge of +2, its electron might trap itself in so polar a crystal, and no distortion that would trap it was calculated. Whatever that state's energy, the charges +3 and +1 cross 1.06 eV above the valence-band top and 2.69 eV below the conduction-band bottom.", "At a charge of −1, it has 7 O at 2.49 to 3.00 Å, where Bi had 6 O at 2.16 to 2.65 Å, and lies 0.3 Å off the site. At a charge of +3, it has 7 O at 2.48 to 2.68 Å, where Bi had 6 O at 2.16 to 2.65 Å, and lies 0.9 Å off the site, and one O atom has moved 1.9 Å off its site.", "At a charge of +1 it or the atoms near it can rearrange, but the best such structure that was found misses being stable by 0.12 eV where it comes nearest: it has 8 O at 2.44 to 2.93 Å, where Bi had 6 O at 2.16 to 2.65 Å, and lies 0.7 Å off the site, and one O atom has moved 1.3 Å off its site.", "The following capture's numbers are only for information, and aren't settled, since the energy of one of its two charges isn't. At a charge of 0 the defect can capture an electron from the conduction-band bottom, which frees 3.09 eV. The atoms then move, by 4.0 amu^½ Å in mass-weighted distance, and give 0.85 eV to phonons, so the emission peaks at 2.24 eV. Of that relaxation, 0.29 eV is the correction for the cell's size, mostly for the ions' polarisation beyond it. The motion and its forces are only those within the cell. By the forces that set off that motion, the phonons' mean energy is 60 meV, and so the Huang–Rhys factor is 14. That makes the band 0.53 eV wide at half its height in the cold, and 0.59 eV at 300 K. The two states' parabolas cross 1.5 eV up, which is the classical barrier to capture without light. Any error in HSE06's gap passes into these energies. This capture is at the level (0/−1), 0.66 eV above the valence-band top and 3.09 eV below the conduction-band bottom. That isn't among the levels above, since the state at a charge of 0 misses being stable by 0.34 eV where it comes nearest. In that state the hole traps itself. 26% of its orbital is on one Bi, with 56% in all on five O nearby. The Bi's 6 bonds to O, of 2.19 to 2.58 Å, change by between −0.23 and +0.01 Å.", "These further numbers aren't settled. A state at a charge of +2 isn't counted, since this method can't put a further, loosely held hole on the same footing as the trapped first one. If it is counted, then by r²SCAN's own states, at +3, +2, +1, 0 and −1, without the trapped one, (+3/+2) lies 1.00 eV above the valence-band top, and (+2/−1) lies 1.01 eV above the valence-band top.", "Whether a charge more negative than +2 is stable isn't known, since that turns on an energy that this method can't give.", "These numbers aren't settled, and are only for information. The charges that came out stable are +3 and −1. With the Fermi level at the valence-band top, the formation energy came out at 1.88 eV or less at a charge of +2, 0.27 eV at +1, 1.50 eV at 0 and 2.16 eV at −1. A bound isn't a run's energy, but that of the next charge with a weakly bound carrier added. Counted from the valence-band top, the runs put the level (+3/−1) at 1.00 eV. In mid-gap the formation energy came out at 0.29 eV.", "O₂ is taken as no richer than at 1000 K and 1 bar, and all else is at 0 K. With the Fermi level less than 0.62 eV above the valence-band top its energy is below zero, so it would form until it had pushed the Fermi level back.", "This Sr has no valence electron left to give once the defect's charge is −1, so at +3 the further holes are on the host's atoms, some of which may have formed a new bond. Only the nearest neighbours are listed, so longer bonds may be left out. In such a compound of Bi and Ta, HSE06's gap may be too wide as well as too narrow, and the levels' depths err with it. The edges' error also passes into the formation energies of charged states, and of those with a shallow or localised carrier.", "The remaining notes are on the crystal's structure and ground state.", "Without spin–orbit coupling, a wide gap in r²SCAN of an oxide of Bi is typically within about 10% of the measured edge of absorption."]}, "run_times": {"this_property": ["Our DFT code, r²SCAN single point, 8 runs: from 13 s (28 atoms, 36 k-points) to 5.0 min (112 atoms, 1 k-point, spin-polarised, charged cell) on 4 vCPUs, summing to 19 min.", "Our DFT code, HSE06 single point with band energies (28 atoms, 36 k-points, bands at 3 k-points): 3.7 min on 16 vCPUs (AMD EPYC).", "Our DFT code, r²SCAN single point with band energies (28 atoms, 72 k-points, bands at 4 k-points): 10 s on 16 vCPUs (AMD EPYC).", "Our DFT code, r²SCAN single point with band energies (28 atoms, 72 k-points, bands at 14 k-points): 71 s on 4 vCPUs (Intel Xeon).", "Our DFT code, r²SCAN DFPT Γ-point phonons, permittivity and Born charges with their ground state (28 atoms, 48 k-points, further k-points of its own for the field's response): 2.9 min on 16 vCPUs (AMD EPYC).", "pydefect, finite-size charge corrections, 48 runs: 2 to 6 s each on 4 vCPUs, summing to 2.1 min.", "Its runs, timed or not, include those on the perfect crystal, and any on an element, but not those behind its hull of competing phases."]}}